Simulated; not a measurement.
{"formula": "SrPdAu4", "space_group": "P-6m2", "property": "surface energy and work function", "of": {"face": "(1 0 -1 1)", "terminations": ["Au, with Au at 0.54 Å and SrAu2 at 1.65 Å beneath it as cut", "Pd, with SrAu2 at 1.11 Å beneath it as cut"]}, "method": {"name": "r²SCAN on a slab", "program": "dft", "known_error": "In our r²SCAN tests, work functions were 0.2 eV too low on average and up to 0.7 (37 faces of 16 crystals), and five elements' mean surface energies within 21% of measurement; compounds' are untested."}, "notes": ["The surface stress is rough: in our test on one face of a metal, it went from 0.8 to 1.9 N/m with the mesh and the thickness.", "The cut breaks 18.7 Sr–Au (3.24 to 3.61 Å), 13.4 Au–Au (2.80 to 2.83 Å), 13.4 Pd–Au (2.79 to 3.24 Å) and 2.7 Sr–Pd (3.24 Å) bonds per nm², for the two new faces together.", "The slab's two sides differ, so its energy and stress are their means, and any pair of numbers is in the order of the terminations.", "The slab is bare and stoichiometric. A learned potential (PET-OMat) chose its cut and starting positions, from which r²SCAN relaxed it, with its middle held. A reconstruction may have been missed, and no other thickness was tried.", "The values leave out spin–orbit coupling."], "values": {"mean_surface_energy_J_per_m2": 1.05, "work_function_eV": [4.49, 3.86], "mean_tensile_surface_stress_averaged_over_directions_N_per_m": 0.9, "outer_atoms_move_out_from_slab_middle_A": [{"Au": -0.17}, {"Pd": -0.24}]}, "structure": {"cell": {"a": 5.607, "c": 4.556}, "sites": [["Sr", "1a", 0, 0, 0], ["Pd", "1c", "1/3", "2/3", 0], ["Au", "1e", "2/3", "1/3", 0], ["Au", "3k", 0.4987, 0.5013, 0.5]], "relaxed_in": "r²SCAN", "starting_structure": "a calculated one, made by putting other elements into a structure from the Materials Project or the Crystallography Open Database and relaxing it with the learned potential PET-OMat", "slab": {"atoms": 30, "thickness_A": 16.6, "surface_cell": {"a": 5.61, "b": 7.22, "gamma": 67.2}}}, "ground_state": {"method": "r²SCAN", "program": "dft", "energy_above_hull_meV_per_atom": 0, "magnetic_order": "none"}, "notes_on_the_results": {"notes": ["Another cut of this face gives 1.04 J/m², as the mean of its two sides."]}, "run_times": {"this_property": ["The learned potential PET-OMat, first guess at the structure, which DFT may not use (6 atoms): 9 s on 4 vCPUs (AMD EPYC).", "The learned potential PET-OMat, screening and relaxations of candidate slabs, 4 runs (at most 112 atoms): from 40 s (1 face) to 3.2 min (12 faces) on 16 vCPUs (AMD EPYC), summing to 5.3 min.", "r²SCAN relaxation in a fixed cell, 5 runs (cell with vacuum, 4 steps): from 31 s (18 atoms, 49 k-points) to 4.7 min (60 atoms, 20 k-points) on 16 vCPUs (Intel Xeon), summing to 9.8 min.", "r²SCAN single point, 7 runs: from 25 s (18 atoms, 100 k-points, cell with vacuum) to 4.4 min (60 atoms, 48 k-points, cell with vacuum) on 16 vCPUs, summing to 12 min.", "r²SCAN single point, 3 runs (6 atoms): from 29 s (1,500 k-points) to 1.8 min (1,680 k-points) on 4 vCPUs (Intel Xeon), summing to 3.5 min.", "Together these used 7.5 vCPU-hours.", "These runs were for 5 cuts of its faces together."]}}